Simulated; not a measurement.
{"formula": "Ba2RhAuN", "space_group": "P4/mmm", "property": "plasma frequency and Fermi velocity", "method": {"name": "r²SCAN+rVV10", "program": "The DFT code and BoltzTraP2 26.3.1", "known_error": "In our tests on 28 metals, its plasma frequencies missed the measured ones by 13% in the median and were mostly too high, most of all in the magnets Fe and FeSn, at 1.7 and 2.6 times the measured."}, "notes": ["BoltzTraP2 interpolated the bands from 165 irreducible k-points. The sums over the Fermi surface are at 300 K, without spin–orbit coupling. The plasma frequency is Drude's, unscreened. All electrons are taken to have one mean free path λ, which isn't calculated. Correlations that make electrons heavier are left out."], "values": {"plasma_frequency_eV": 4.37, "rms_fermi_velocity_1e5_m_per_s": 6.75, "resistivity_times_mean_free_path_1e-16_ohm_m2": 17.9, "lowest_plasma_frequency_eV": 3.3, "highest_plasma_frequency_eV": 5.96, "resistivity_times_mean_free_path_along_best_axis_1e-16_ohm_m2": 10.4, "resistivity_times_mean_free_path_along_worst_axis_1e-16_ohm_m2": 27.9}, "structure": {"cell": {"a": 5.683, "c": 3.787}, "sites": [["Ba", "2e", 0, 0.5, 0.5], ["Rh", "1a", 0, 0, 0], ["Au", "1c", 0.5, 0.5, 0], ["N", "1b", 0, 0, 0.5]], "relaxed_in": "r²SCAN+rVV10", "starting_structure": "a calculated one from the Open Quantum Materials Database"}, "ground_state": {"method": "r²SCAN+rVV10", "program": "dft", "energy_above_hull_meV_per_atom": 0, "magnetic_order": "none"}, "notes_on_the_results": {"notes": ["The plasma frequency is 3.30 eV in the ab plane and 5.96 along c, with a root mean square of 4.37. On their own k-mesh, these sums have 0.39 states per eV and atom at the Fermi level.", "The resistivity times λ is 27.9 × 10⁻¹⁶ Ω m² in the ab plane and 10.4 along c, with a harmonic mean of 17.9."]}, "run_times": {"this_property": ["r²SCAN+rVV10 single point with band energies, 2 runs (5 atoms, 350 k-points): 12 s (bands at 165 k-points) and 15 s (bands at 70 k-points) on 4 vCPUs (AMD EPYC).", "r²SCAN+rVV10 single point with band energies (5 atoms, 350 k-points, bands at 320 k-points): 9 s on 16 vCPUs (AMD EPYC).", "BoltzTraP2, band interpolation and Boltzmann transport, 2 runs (5 atoms, 4 bands): 8 s (70 irreducible k-points) and 9 s (165 irreducible k-points) on 4 vCPUs (AMD EPYC).", "Together these used 5.3 vCPU-minutes."]}}